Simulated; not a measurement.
{"formula": "Fr2ThBr6", "space_group": "Fm-3m", "property": "refractive index and optical absorption", "method": {"name": "r²SCAN+rVV10 by independent particles, moved to HSE06's gap, without excitons, local fields, phonons or spin–orbit coupling", "program": "dft", "known_error": "In our tests on 54 crystals with direct gaps over 1.2 eV, it missed the refractive index measured below the gap by 3% on average, while Abbe numbers were about a quarter too high, and absorption near the edge was often only half the measured."}, "notes": ["The onsets rest on HSE06's gap, which is too narrow in such halides, and leave out excitons, which lower a real edge and so take back part of that error. In our tests on five, that gap lay from 1.5 eV under the measured edge of absorption to 0.3 above it.", "The remaining notes are on the crystal's structure and ground state.", "Nearly all the compounds of Fr from which the hull is built are copies of like elements' compounds, so a missing competing phase is likelier than usual.", "The gap of a halide in r²SCAN+rVV10 is typically 25 to 35% too narrow, by our tests.", "With spin–orbit coupling a gap in r²SCAN+rVV10 is usually too narrow, so it needn't be nearer the real one than the gap without."], "caution": "Some of these results are doubtful; see the notes after them.", "values": {"refractive_index_at_long_wavelengths": 1.82, "electronic_permittivity": 3.32, "refractive_index_at_589_nm": 1.86, "abbe_number": 32, "onset_of_direct_absorption_at_1_per_μm_eV": 5.51, "onset_above_band_gap_eV": 0.21, "onset_of_direct_absorption_at_10_per_μm_eV": 5.59, "direct_absorption_at_589_nm_per_μm": 0, "efficiency_of_an_ideal_solar_cell_0.5_μm_thick_by_direct_absorption_percent": 0.0}, "structure": {"cell": {"a": 11.192}, "sites": [["Fr", "8c", 0.25, 0.25, 0.25], ["Th", "4a", 0, 0, 0], ["Br", "24e", 0.2533, 0, 0]], "relaxed_in": "r²SCAN+rVV10", "starting_structure": "a guess, made by putting other elements into another crystal's structure, with its cell estimated from like compounds, by learned potentials and a fit to DFT's volumes"}, "ground_state": {"method": "r²SCAN+rVV10", "program": "dft", "energy_above_hull_meV_per_atom": 0, "magnetic_order": "none"}, "notes_on_the_results": {"notes": ["Every transition is moved up by 0.83 eV, which makes the least direct gap 5.30 eV, as in HSE06. That is also its band gap.", "The transition across r²SCAN+rVV10's least direct gap, at Γ, is forbidden or nearly so: its Kane energy 2|p|²/m is under 0.01 eV. The first transition at that point whose mean Kane energy is 1 eV or more lies 0.27 eV higher.", "Up to 12 eV, the mean ε₂, smoothed by 0.1 eV, has peaks of 4.7 at 6.4 eV, 4.1 at 8.6 eV and 5.1 at 9.7 eV.", "Spin–orbit coupling, which is left out, narrows the least direct gap by 0.17 eV, and may move the onsets by as much."]}, "run_times": {"this_property": ["HSE06 single point with band energies (9 atoms, 16 k-points, bands at 2 k-points): 23 s on 16 vCPUs (Intel Xeon).", "r²SCAN+rVV10 single point with independent-particle optics, 2 runs (9 atoms, 4×4×4 k-mesh): 36 s (1 k-point for the optics, 40 empty bands) and 3.0 min (71 empty bands, k·p interpolation between the k-points) on 4 vCPUs (Intel Xeon).", "Together these used 20 vCPU-minutes."]}}